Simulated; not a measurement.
{"formula": "Cu2GaAlSe4", "space_group": "I-42m", "property": "band gap", "method": {"name": "HSE06, without phonons or spin–orbit coupling, but for the values that name the coupling", "program": "dft", "known_error": "In our tests on 80 compounds of Cu or Ag, HSE06 missed the measured gap by 0.35 eV on average, and was usually too narrow."}, "structure": {"cell": {"a": 5.542, "c": 11.294}, "sites": [["Cu", "4d", 0, 0.5, 0.25], ["Ga", "2a", 0, 0, 0], ["Al", "2b", 0, 0, 0.5], ["Se", "8i", 0.2481, 0.2481, 0.3728]], "relaxed_in": "r²SCAN", "starting_structure": "a calculated one from the Alexandria database"}, "values": {"band_gap_eV": 1.37, "gap_type": "direct", "valence_top_at": "Γ", "conduction_bottom_at": "Γ", "least_direct_gap_eV": 1.37, "band_gap_with_spin_orbit_eV": 1.34}, "measured": ["Measured on CuAl0.5Ga0.5Se2 (alloy): band gap 2.21 eV (single crystal, 10 K, from A exciton series, wavelength-modulated reflectivity)."], "ground_state": {"method": "r²SCAN", "program": "dft", "energy_above_hull_meV_per_atom": 13, "band_gap_eV": 0.62, "magnetic_order": "none"}, "notes_on_the_results": {"notes": ["The gap with spin–orbit coupling is HSE06's, less the 0.03 eV that the coupling takes from the gap in r²SCAN on this structure.", "The remaining notes are on the crystal's structure and ground state.", "Another structure of this formula, one from the Materials Project in space group I-4, lies 12 meV per atom below the crystal."]}, "run_times": {"this_property": ["HSE06 single point with band energies (8 atoms, 5×5×5 k-mesh, bands at 1 k-point): 45 s on 16 vCPUs (Intel Xeon).", "r²SCAN+SOC single point with band energies (8 atoms, 5×5×5 k-mesh, with a search for the band edges over many further k-points): 26 s on 16 vCPUs (AMD EPYC).", "Together these used 19 vCPU-minutes.", "Of these, the runs added for a study of the band edges with spin–orbit coupling (methods run: r²SCAN+SOC) used 6.9 vCPU-minutes.", "A calculation may also rest on runs that weren't added for it."]}}